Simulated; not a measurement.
{"series": "The hops that limit the travel of guests with a vacancy of Zr in monoclinic ZrO2, at the charge -4", "what_changes": "the guest", "about": "These values are gathered from the members' own records, and the series may have further members that aren't given here. A pair of members is compared in the methods that have both. The methods disagree on it if two put it in opposite orders, each by more than any stated margin, and it's otherwise too close to tell if one is within that margin. Signs are counted likewise. A percentage is null where the mean size is within the margin. Agreement between methods doesn't show that they're right.", "quantities": [{"quantity": "the migration volume, in Å³", "methods_and_checks": ["Plane-wave PAW DFT, from supercells' stresses, with each method on its own lattice. This kind missed its check against measurements. The main methods missed five measured migration volumes, all small, by 93% of their mean size on average. Only one was in a host with a gap, germanium, where r²SCAN has the right sign but over twice the size. No saddle's anisotropy was checked. A migration volume can depend on the supercell's size, mostly in oxides and Ge. In r²SCAN a larger supercell changed 13 of 77 migration volumes by over 10% and 0.5 Å³, with a median of 19% among those. Ten of them were among the 32 in oxides, and two among the five in Ge."], "members": [{"member": "Ge on a site of Zr paired with a vacancy of Zr", "note": "The atom that moves most is Zr."}, {"member": "Hf on a site of Zr paired with a vacancy of Zr", "note": "The atom that moves most is Zr."}, {"member": "Si on a site of Zr paired with a vacancy of Zr", "note": "The atom that moves most is Zr."}, {"member": "Sn on a site of Zr paired with a vacancy of Zr", "note": "The atom that moves most is Sn."}, {"member": "Ti on a site of Zr paired with a vacancy of Zr", "note": "The atom that moves most is Ti.", "r²SCAN": 0.0}]}]}